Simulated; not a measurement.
{"material": "amorphous In₂O₃ on 4H-SiC", "family": "amorphous insulators on GaN and silicon carbide", "design": {"channel": "4H-SiC", "host": "In", "guest": null, "share": 0.4, "nitrogen": 0}, "what": "one periodic stack of amorphous In₂O₃ and 4H-SiC(0001), with two interfaces", "formula": "In44C120H24O78Si120", "method": "Quenched from the melt with the learned potential PET-MAD, and partly relaxed in r²SCAN with the channel's inner planes held. The barriers use this stack's line-up, HSE06 edges for the channel, and dielectric-dependent PBE0 edges for the vibrating glass. The channel is two mirrored halves, whose backs are capped with hydrogen and face each other across a gap.", "check_against_measurements": {"summary": "Barriers for holes were compared with 18 photoemission values from three groups, mostly of simple oxides on GaN. A change of insulator within one group's values was 0.63 eV off, against 1.03 eV for predicting no change, but among the metal oxides alone it was hardly better than predicting no change. Barriers for electrons failed the same check (1.6 eV off, no better than no change), and oxynitrides, the interface's own dipole and the other properties are unchecked.", "properties": {"barrier for holes": {"bar": "missed, with an error in a change of 0.63 eV, where 0.5 was allowed and predicting no change gives 1.03", "least_change_taken_as_resolved": "0.65 eV"}}, "failed": {"barrier for electrons": "an error in a change of 1.63 eV, against a bar of 0.50 and 1.60 for predicting no change"}}, "caveats": ["The hybrid's gaps of these glasses can miss those of real films by about 2 eV either way. Silica's is 9.9 eV against a measured 8.9 (Afanas'ev and Stesmans, 2000), and MgO's barriers on GaN are 2.3 eV for holes and 0.1 for electrons, against a measured 1.2 and 2.8 (Supardan and colleagues, 2019)."], "caution": "Some of these results are doubtful; see the notes after them.", "quench_ps": 13.8, "barriers_ev": {"electrons": -3.242, "holes": 2.458}, "r2scan_gap_at_one_k_point_ev": 0.188, "largest_force_left_ev_angstrom": 0.451, "structure_from_learned_potential": {"lattice_angstrom": [[9.228, 5.328, 0.0], [-9.228, 5.328, 0.0], [0.0, 0.0, 46.943]], "sites_fractional": [["Si", 0.003, 0.5006, 0.5844], ["Si", 0.1668, 0.8348, 0.5854], ["Si", 0.9987, 0.0002, 0.5835], ["Si", 0.166, 0.3334, 0.5824], ["Si", 0.3389, 0.6709, 0.5853], ["Si", 0.3319, 0.1671, 0.5842], ["Si", 0.5034, 0.5069, 0.5852], ["Si", 0.6721, 0.8403, 0.584], ["Si", 0.5018, 0.0035, 0.5848], ["Si", 0.6652, 0.3327, 0.5843], ["Si", 0.8339, 0.6638, 0.5842], ["Si", 0.8356, 0.1712, 0.5832], ["C", 0.1698, 0.669, 0.5716], ["C", 0.333, 0.0009, 0.571], ["C", 0.1664, 0.1665, 0.5702], ["C", 0.3353, 0.5028, 0.5709], ["C", 0.5019, 0.836, 0.5709], ["C", 0.4993, 0.3361, 0.5713], ["C", 0.6693, 0.6697, 0.5708], ["C", 0.8361, 0.0043, 0.5697], ["C", 0.6665, 0.1682, 0.5703], ["C", 0.8344, 0.498, 0.5707], ["C", 1.0, 0.8328, 0.5708], ["C", 0.0023, 0.3366, 0.5694], ["Si", 0.1674, 0.6672, 0.5309], ["Si", 0.3331, 0.9999, 0.5307], ["Si", 0.1665, 0.1663, 0.5301], ["Si", 0.334, 0.5009, 0.5306], ["Si", 0.5, 0.8337, 0.5307], ["Si", 0.4998, 0.3339, 0.5308], ["Si", 0.667, 0.6671, 0.5306], ["Si", 0.8336, 0.0006, 0.5301], ["Si", 0.6663, 0.1668, 0.5304], ["Si", 0.8335, 0.4993, 0.5305], ["Si", 0.9999, 0.8331, 0.5306], ["Si", 0.0002, 0.3341, 0.5299], ["C", 0.1667, 0.5, 0.5168], ["C", 0.3333, 0.8333, 0.5168], ["C", 0.1667, 1.0, 0.5168], ["C", 0.3333, 0.3333, 0.5168], ["C", 0.5, 0.6667, 0.5168], ["C", 0.5, 0.1667, 0.5168], ["C", 0.6667, 0.5, 0.5168], ["C", 0.8333, 0.8333, 0.5168], ["C", 0.6667, 1.0, 0.5168], ["C", 0.8333, 0.3333, 0.5168], ["C", 0.0, 0.6667, 0.5168], ["C", 0.0, 0.1667, 0.5168], ["Si", 0.1667, 0.5, 0.4765], ["Si", 0.3333, 0.8333, 0.4765], ["Si", 0.1667, 1.0, 0.4765], ["Si", 0.3333, 0.3333, 0.4765], ["Si", 0.5, 0.6667, 0.4765], ["Si", 0.5, 0.1667, 0.4765], ["Si", 0.6667, 0.5, 0.4765], ["Si", 0.8333, 0.8333, 0.4765], ["Si", 0.6667, 1.0, 0.4765], ["Si", 0.8333, 0.3333, 0.4765], ["Si", 0.0, 0.6667, 0.4765], ["Si", 0.0, 0.1667, 0.4765], ["C", 0.1667, 0.6667, 0.4631], ["C", 0.3333, 0.0, 0.4631], ["C", 0.1667, 0.1667, 0.4631], ["C", 0.3333, 0.5, 0.4631], ["C", 0.5, 0.8333, 0.4631], ["C", 0.5, 0.3333, 0.4631], ["C", 0.6667, 0.6667, 0.4631], ["C", 0.8333, 0.0, 0.4631], ["C", 0.6667, 0.1667, 0.4631], ["C", 0.8333, 0.5, 0.4631], ["C", 0.0, 0.8333, 0.4631], ["C", 0.0, 0.3333, 0.4631], ["Si", 0.1667, 0.6667, 0.4229], ["Si", 0.3333, 0.0, 0.4229], ["Si", 0.1667, 0.1667, 0.4229], ["Si", 0.3333, 0.5, 0.4229], ["Si", 0.5, 0.8333, 0.4229], ["Si", 0.5, 0.3333, 0.4229], ["Si", 0.6667, 0.6667, 0.4229], ["Si", 0.8333, 0.0, 0.4229], ["Si", 0.6667, 0.1667, 0.4229], ["Si", 0.8333, 0.5, 0.4229], ["Si", 0.0, 0.8333, 0.4229], ["Si", 0.0, 0.3333, 0.4229], ["C", 1.0, 0.5, 0.4096], ["C", 0.1667, 0.8333, 0.4096], ["C", 0.0, 0.0, 0.4096], ["C", 0.1667, 0.3333, 0.4096], ["C", 0.3333, 0.6667, 0.4096], ["C", 0.3333, 0.1667, 0.4096], ["C", 0.5, 0.5, 0.4096], ["C", 0.6667, 0.8333, 0.4096], ["C", 0.5, 1.0, 0.4096], ["C", 0.6667, 0.3333, 0.4096], ["C", 0.8333, 0.6667, 0.4096], ["C", 0.8333, 0.1667, 0.4096], ["Si", 1.0, 0.5, 0.3692], ["Si", 0.1667, 0.8333, 0.3692], ["Si", 0.0, 0.0, 0.3692], ["Si", 0.1667, 0.3333, 0.3692], ["Si", 0.3333, 0.6667, 0.3692], ["Si", 0.3333, 0.1667, 0.3692], ["Si", 0.5, 0.5, 0.3692], ["Si", 0.6667, 0.8333, 0.3692], ["Si", 0.5, 1.0, 0.3692], ["Si", 0.6667, 0.3333, 0.3692], ["Si", 0.8333, 0.6667, 0.3692], ["Si", 0.8333, 0.1667, 0.3692], ["C", 0.1667, 0.6667, 0.3558], ["C", 0.3333, 0.0, 0.3558], ["C", 0.1667, 0.1667, 0.3558], ["C", 0.3333, 0.5, 0.3558], ["C", 0.5, 0.8333, 0.3558], ["C", 0.5, 0.3333, 0.3558], ["C", 0.6667, 0.6667, 0.3558], ["C", 0.8333, 0.0, 0.3558], ["C", 0.6667, 0.1667, 0.3558], ["C", 0.8333, 0.5, 0.3558], ["C", 0.0, 0.8333, 0.3558], ["C", 0.0, 0.3333, 0.3558], ["H", 0.1667, 0.6667, 0.333], ["H", 0.3333, 0.0, 0.333], ["H", 0.1667, 0.1667, 0.333], ["H", 0.3333, 0.5, 0.333], ["H", 0.5, 0.8333, 0.333], ["H", 0.5, 0.3333, 0.333], ["H", 0.6667, 0.6667, 0.333], ["H", 0.8333, 0.0, 0.333], ["H", 0.6667, 0.1667, 0.333], ["H", 0.8333, 0.5, 0.333], ["H", 0.0, 0.8333, 0.333], ["H", 0.0, 0.3333, 0.333], ["Si", 0.9958, 0.5039, 0.9998], ["Si", 0.1676, 0.8349, 0.9986], ["Si", 0.997, 0.0006, 0.9997], ["Si", 0.165, 0.3367, 0.0005], ["Si", 0.3339, 0.6641, 0.9975], ["Si", 0.3328, 0.1659, 0.9993], ["Si", 0.4996, 0.4988, 0.9997], ["Si", 0.6631, 0.8308, 0.9987], ["Si", 0.4986, 0.9953, 0.0006], ["Si", 0.662, 0.3292, 0.0007], ["Si", 0.8323, 0.6698, 0.0002], ["Si", 0.8332, 0.1707, 0.0004], ["C", 0.1673, 0.6675, 0.0122], ["C", 0.333, 0.0005, 0.0133], ["C", 0.1654, 0.1672, 0.0126], ["C", 0.333, 0.4995, 0.0134], ["C", 0.498, 0.8296, 0.0133], ["C", 0.4973, 0.3313, 0.0136], ["C", 0.6656, 0.6672, 0.0134], ["C", 0.8309, 0.0004, 0.0128], ["C", 0.665, 0.1654, 0.014], ["C", 0.8284, 0.5002, 0.0134], ["C", 1.0, 0.8353, 0.0131], ["C", 0.9989, 0.3372, 0.0137], ["Si", 0.1674, 0.667, 0.0527], ["Si", 0.3331, 0.0, 0.0532], ["Si", 0.1667, 0.1667, 0.0532], ["Si", 0.3335, 0.5004, 0.0532], ["Si", 0.4994, 0.832, 0.0531], ["Si", 0.4993, 0.3328, 0.0535], ["Si", 0.6664, 0.6669, 0.0533], ["Si", 0.8325, 0.9997, 0.0531], ["Si", 0.6664, 0.1664, 0.0537], ["Si", 0.8324, 0.5001, 0.0535], ["Si", 0.0001, 0.8338, 0.0532], ["Si", 0.0, 0.3344, 0.0536], ["C", 0.1667, 0.5, 0.0669], ["C", 0.3333, 0.8333, 0.0669], ["C", 0.1667, 1.0, 0.0669], ["C", 0.3333, 0.3333, 0.0669], ["C", 0.5, 0.6667, 0.0669], ["C", 0.5, 0.1667, 0.0669], ["C", 0.6667, 0.5, 0.0669], ["C", 0.8333, 0.8333, 0.0669], ["C", 0.6667, 1.0, 0.0669], ["C", 0.8333, 0.3333, 0.0669], ["C", 0.0, 0.6667, 0.0669], ["C", 0.0, 0.1667, 0.0669], ["Si", 0.1667, 0.5, 0.1073], ["Si", 0.3333, 0.8333, 0.1073], ["Si", 0.1667, 1.0, 0.1073], ["Si", 0.3333, 0.3333, 0.1073], ["Si", 0.5, 0.6667, 0.1073], ["Si", 0.5, 0.1667, 0.1073], ["Si", 0.6667, 0.5, 0.1073], ["Si", 0.8333, 0.8333, 0.1073], ["Si", 0.6667, 1.0, 0.1073], ["Si", 0.8333, 0.3333, 0.1073], ["Si", 0.0, 0.6667, 0.1073], ["Si", 0.0, 0.1667, 0.1073], ["C", 0.1667, 0.6667, 0.1207], ["C", 0.3333, 0.0, 0.1207], ["C", 0.1667, 0.1667, 0.1207], ["C", 0.3333, 0.5, 0.1207], ["C", 0.5, 0.8333, 0.1207], ["C", 0.5, 0.3333, 0.1207], ["C", 0.6667, 0.6667, 0.1207], ["C", 0.8333, 0.0, 0.1207], ["C", 0.6667, 0.1667, 0.1207], ["C", 0.8333, 0.5, 0.1207], ["C", 0.0, 0.8333, 0.1207], ["C", 0.0, 0.3333, 0.1207], ["Si", 0.1667, 0.6667, 0.1609], ["Si", 0.3333, 0.0, 0.1609], ["Si", 0.1667, 0.1667, 0.1609], ["Si", 0.3333, 0.5, 0.1609], ["Si", 0.5, 0.8333, 0.1609], ["Si", 0.5, 0.3333, 0.1609], ["Si", 0.6667, 0.6667, 0.1609], ["Si", 0.8333, 0.0, 0.1609], ["Si", 0.6667, 0.1667, 0.1609], ["Si", 0.8333, 0.5, 0.1609], ["Si", 0.0, 0.8333, 0.1609], ["Si", 0.0, 0.3333, 0.1609], ["C", 1.0, 0.5, 0.1742], ["C", 0.1667, 0.8333, 0.1742], ["C", 0.0, 0.0, 0.1742], ["C", 0.1667, 0.3333, 0.1742], ["C", 0.3333, 0.6667, 0.1742], ["C", 0.3333, 0.1667, 0.1742], ["C", 0.5, 0.5, 0.1742], ["C", 0.6667, 0.8333, 0.1742], ["C", 0.5, 1.0, 0.1742], ["C", 0.6667, 0.3333, 0.1742], ["C", 0.8333, 0.6667, 0.1742], ["C", 0.8333, 0.1667, 0.1742], ["Si", 1.0, 0.5, 0.2145], ["Si", 0.1667, 0.8333, 0.2145], ["Si", 0.0, 0.0, 0.2145], ["Si", 0.1667, 0.3333, 0.2145], ["Si", 0.3333, 0.6667, 0.2145], ["Si", 0.3333, 0.1667, 0.2145], ["Si", 0.5, 0.5, 0.2145], ["Si", 0.6667, 0.8333, 0.2145], ["Si", 0.5, 1.0, 0.2145], ["Si", 0.6667, 0.3333, 0.2145], ["Si", 0.8333, 0.6667, 0.2145], ["Si", 0.8333, 0.1667, 0.2145], ["C", 0.1667, 0.6667, 0.228], ["C", 0.3333, 0.0, 0.228], ["C", 0.1667, 0.1667, 0.228], ["C", 0.3333, 0.5, 0.228], ["C", 0.5, 0.8333, 0.228], ["C", 0.5, 0.3333, 0.228], ["C", 0.6667, 0.6667, 0.228], ["C", 0.8333, 0.0, 0.228], ["C", 0.6667, 0.1667, 0.228], ["C", 0.8333, 0.5, 0.228], ["C", 0.0, 0.8333, 0.228], ["C", 0.0, 0.3333, 0.228], ["H", 0.1667, 0.6667, 0.2508], ["H", 0.3333, 0.0, 0.2508], ["H", 0.1667, 0.1667, 0.2508], ["H", 0.3333, 0.5, 0.2508], ["H", 0.5, 0.8333, 0.2508], ["H", 0.5, 0.3333, 0.2508], ["H", 0.6667, 0.6667, 0.2508], ["H", 0.8333, 0.0, 0.2508], ["H", 0.6667, 0.1667, 0.2508], ["H", 0.8333, 0.5, 0.2508], ["H", 0.0, 0.8333, 0.2508], ["H", 0.0, 0.3333, 0.2508], ["O", 0.1464, 0.538, 0.9079], ["O", 0.6631, 0.8265, 0.9639], ["O", 0.1238, 0.5041, 0.6832], ["O", 0.4408, 0.1582, 0.6756], ["In", 0.5876, 0.8879, 0.8811], ["O", 0.9936, 0.9646, 0.8386], ["In", 0.7561, 0.086, 0.6526], ["In", 0.976, 0.3039, 0.7022], ["O", 0.8414, 0.4591, 0.8016], ["O", 0.956, 0.3686, 0.8626], ["O", 0.5015, 0.9859, 0.9664], ["O", 0.8485, 0.1918, 0.6169], ["O", 0.4438, 0.9172, 0.8559], ["O", 0.305, 0.8586, 0.6902], ["In", 0.0605, 0.2428, 0.7638], ["O", 0.0675, 0.6972, 0.8481], ["In", 0.4794, 0.3377, 0.645], ["In", 0.6318, 0.2852, 0.7029], ["O", 0.7994, 0.2895, 0.675], ["O", 0.8388, 0.6497, 0.6186], ["O", 0.9861, 0.1877, 0.9158], ["O", 0.9568, 0.1473, 0.6732], ["O", 0.2203, 0.2118, 0.7833], ["In", 0.1711, 0.4101, 0.8783], ["In", 0.4952, 0.8585, 0.7072], ["O", 0.9512, 0.6532, 0.6728], ["O", 0.1769, 0.2261, 0.866], ["In", 0.9384, 0.7521, 0.8216], ["In", 0.4185, 0.2706, 0.7647], ["In", 0.9252, 0.5155, 0.76], ["O", 0.0088, 0.7448, 0.7802], ["O", 0.4606, 0.6491, 0.6908], ["O", 0.1433, 0.6373, 0.7441], ["In", 0.8341, 0.4662, 0.6464], ["O", 0.1604, 0.3274, 0.6172], ["O", 0.6511, 0.3156, 0.9656], ["In", 0.1262, 0.1638, 0.6481], ["O", 0.6455, 0.0428, 0.9132], ["O", 0.3494, 0.6705, 0.6208], ["In", 0.2214, 0.8451, 0.7625], ["In", 0.4817, 0.579, 0.8327], ["O", 0.841, 0.1832, 0.9657], ["O", 0.4757, 0.3522, 0.7244], ["O", 0.5073, 0.2207, 0.7978], ["O", 0.1699, 0.8437, 0.9644], ["O", 0.8123, 0.4842, 0.7228], ["O", 0.7069, 0.0913, 0.7985], ["In", 0.9935, 0.5646, 0.8845], ["O", 0.5449, 0.8448, 0.7505], ["O", 0.1567, 0.3374, 0.9655], ["O", 0.6078, 0.4929, 0.9116], ["O", 0.5783, 0.9124, 0.6672], ["In", 0.0185, 0.8425, 0.9382], ["O", 0.7746, 0.7786, 0.6701], ["In", 0.7926, 0.9664, 0.819], ["O", 0.8992, 0.0403, 0.7502], ["In", 0.5733, 0.7197, 0.6504], ["In", 0.5124, 0.0516, 0.8188], ["O", 0.7827, 0.0441, 0.8598], ["O", 0.1292, 0.0193, 0.9106], ["O", 0.5102, 0.5201, 0.6204], ["In", 0.7639, 0.4955, 0.9396], ["O", 0.3329, 0.1646, 0.9637], ["O", 0.3249, 0.165, 0.6195], ["O", 0.5152, 0.6753, 0.8913], ["In", 0.7643, 0.6317, 0.7001], ["O", 0.3041, 0.383, 0.9127], ["In", 0.4427, 0.5878, 0.9351], ["O", 0.9918, 0.2095, 0.8085], ["O", 0.8071, 0.8795, 0.9048], ["O", 0.6566, 0.3359, 0.6193], ["O", 0.5079, 0.4945, 0.9656], ["O", 0.2746, 0.5464, 0.8425], ["O", 0.1624, 0.3211, 0.7254], ["O", 0.8406, 0.6793, 0.9651], ["O", 0.0721, 0.849, 0.7244], ["O", 0.908, 0.304, 0.7482], ["In", 0.6026, 0.7083, 0.7724], ["O", 0.7265, 0.7019, 0.7383], ["In", 0.9271, 0.8609, 0.7527], ["In", 0.19, 0.4981, 0.6429], ["O", 0.1632, 0.8374, 0.6204], ["In", 0.9823, 0.0423, 0.8818], ["In", 0.1632, 0.1778, 0.8244], ["O", 0.8156, 0.8224, 0.7931], ["In", 0.3572, 0.4404, 0.7052], ["O", 0.0115, 0.5006, 0.6197], ["In", 0.2726, 0.7381, 0.836], ["In", 0.9615, 0.823, 0.6464], ["In", 0.0066, 0.372, 0.9387], ["In", 0.7255, 0.2181, 0.8846], ["O", 0.3025, 0.3575, 0.6644], ["O", 0.6512, 0.4515, 0.6729], ["O", 0.6659, 0.2474, 0.844], ["In", 0.3414, 0.9734, 0.647], ["O", 0.505, 0.0128, 0.6192], ["O", 0.3211, 0.8766, 0.8019], ["In", 0.2632, 0.033, 0.7054], ["O", 0.3331, 0.0563, 0.7469], ["O", 0.5064, 0.1888, 0.8999], ["O", 0.8386, 0.3867, 0.913], ["In", 0.431, 0.3229, 0.8886], ["In", 0.4947, 0.128, 0.9407], ["In", 0.8663, 0.2981, 0.8219], ["O", 0.6871, 0.8588, 0.6179], ["O", 0.5244, 0.5022, 0.7917], ["In", 0.7263, 0.6743, 0.8876], ["O", 0.4539, 0.3813, 0.8463], ["O", 0.9123, 0.6761, 0.9076], ["In", 0.791, 0.0069, 0.9393], ["O", 0.6106, 0.093, 0.7201], ["O", 0.3378, 0.6529, 0.9633], ["O", 0.9931, 0.0039, 0.964], ["O", 0.7393, 0.623, 0.8445], ["O", 0.5649, 0.783, 0.8165], ["In", 0.7175, 0.0718, 0.7538], ["In", 0.6356, 0.4113, 0.8205], ["In", 0.105, 0.6757, 0.7017], ["O", 0.9743, 0.5045, 0.9654], ["O", 0.1498, 0.9956, 0.667], ["O", 0.9983, 0.9983, 0.6184], ["In", 0.1748, 0.1894, 0.9388]]}, "structure_after_r2scan": {"lattice_angstrom": [[9.228, 5.328, 0.0], [-9.228, 5.328, 0.0], [0.0, 0.0, 46.943]], "sites_fractional": [["Si", 0.0045, 0.4995, 0.5834], ["Si", 0.1678, 0.8326, 0.5846], ["Si", 0.9995, 0.9979, 0.5834], ["Si", 0.1672, 0.3313, 0.5824], ["Si", 0.3401, 0.6697, 0.5847], ["Si", 0.333, 0.1647, 0.5838], ["Si", 0.5041, 0.5049, 0.585], ["Si", 0.6736, 0.839, 0.5838], ["Si", 0.5042, 0.0018, 0.5843], ["Si", 0.6665, 0.331, 0.5836], ["Si", 0.8347, 0.6619, 0.5839], ["Si", 0.8374, 0.1709, 0.5827], ["C", 0.171, 0.6679, 0.5712], ["C", 0.3347, 0.9993, 0.5709], ["C", 0.1673, 0.1646, 0.5703], ["C", 0.336, 0.501, 0.571], ["C", 0.5036, 0.8348, 0.5708], ["C", 0.5001, 0.3345, 0.5713], ["C", 0.6701, 0.6684, 0.571], ["C", 0.8372, 0.0032, 0.5698], ["C", 0.6679, 0.1669, 0.57], ["C", 0.8352, 0.4967, 0.5705], ["C", 0.0005, 0.8311, 0.5708], ["C", 0.0041, 0.3355, 0.5693], ["Si", 0.1677, 0.667, 0.5306], ["Si", 0.3335, 0.9996, 0.5305], ["Si", 0.1665, 0.166, 0.5301], ["Si", 0.334, 0.5005, 0.5305], ["Si", 0.5004, 0.8334, 0.5305], ["Si", 0.4998, 0.3336, 0.5306], ["Si", 0.6671, 0.6669, 0.5306], ["Si", 0.8339, 0.0005, 0.53], ["Si", 0.6666, 0.1665, 0.5301], ["Si", 0.8337, 0.499, 0.5303], ["Si", 0.9999, 0.8327, 0.5304], ["Si", 0.0006, 0.3339, 0.5297], ["C", 0.1667, 0.5, 0.5168], ["C", 0.3333, 0.8333, 0.5168], ["C", 0.1667, 1.0, 0.5168], ["C", 0.3333, 0.3333, 0.5168], ["C", 0.5, 0.6667, 0.5168], ["C", 0.5, 0.1667, 0.5168], ["C", 0.6667, 0.5, 0.5168], ["C", 0.8333, 0.8333, 0.5168], ["C", 0.6667, 1.0, 0.5168], ["C", 0.8333, 0.3333, 0.5168], ["C", 0.0, 0.6667, 0.5168], ["C", 0.0, 0.1667, 0.5168], ["Si", 0.1667, 0.5, 0.4765], ["Si", 0.3333, 0.8333, 0.4765], ["Si", 0.1667, 1.0, 0.4765], ["Si", 0.3333, 0.3333, 0.4765], ["Si", 0.5, 0.6667, 0.4765], ["Si", 0.5, 0.1667, 0.4765], ["Si", 0.6667, 0.5, 0.4765], ["Si", 0.8333, 0.8333, 0.4765], ["Si", 0.6667, 1.0, 0.4765], ["Si", 0.8333, 0.3333, 0.4765], ["Si", 0.0, 0.6667, 0.4765], ["Si", 0.0, 0.1667, 0.4765], ["C", 0.1667, 0.6667, 0.4631], ["C", 0.3333, 0.0, 0.4631], ["C", 0.1667, 0.1667, 0.4631], ["C", 0.3333, 0.5, 0.4631], ["C", 0.5, 0.8333, 0.4631], ["C", 0.5, 0.3333, 0.4631], ["C", 0.6667, 0.6667, 0.4631], ["C", 0.8333, 0.0, 0.4631], ["C", 0.6667, 0.1667, 0.4631], ["C", 0.8333, 0.5, 0.4631], ["C", 0.0, 0.8333, 0.4631], ["C", 0.0, 0.3333, 0.4631], ["Si", 0.1667, 0.6667, 0.4229], ["Si", 0.3333, 0.0, 0.4229], ["Si", 0.1667, 0.1667, 0.4229], ["Si", 0.3333, 0.5, 0.4229], ["Si", 0.5, 0.8333, 0.4229], ["Si", 0.5, 0.3333, 0.4229], ["Si", 0.6667, 0.6667, 0.4229], ["Si", 0.8333, 0.0, 0.4229], ["Si", 0.6667, 0.1667, 0.4229], ["Si", 0.8333, 0.5, 0.4229], ["Si", 0.0, 0.8333, 0.4229], ["Si", 0.0, 0.3333, 0.4229], ["C", 1.0, 0.5, 0.4096], ["C", 0.1667, 0.8333, 0.4096], ["C", 0.0, 0.0, 0.4096], ["C", 0.1667, 0.3333, 0.4096], ["C", 0.3333, 0.6667, 0.4096], ["C", 0.3333, 0.1667, 0.4096], ["C", 0.5, 0.5, 0.4096], ["C", 0.6667, 0.8333, 0.4096], ["C", 0.5, 1.0, 0.4096], ["C", 0.6667, 0.3333, 0.4096], ["C", 0.8333, 0.6667, 0.4096], ["C", 0.8333, 0.1667, 0.4096], ["Si", 1.0, 0.5, 0.3692], ["Si", 0.1667, 0.8333, 0.3692], ["Si", 0.0, 0.0, 0.3692], ["Si", 0.1667, 0.3333, 0.3692], ["Si", 0.3333, 0.6667, 0.3692], ["Si", 0.3333, 0.1667, 0.3692], ["Si", 0.5, 0.5, 0.3692], ["Si", 0.6667, 0.8333, 0.3692], ["Si", 0.5, 1.0, 0.3692], ["Si", 0.6667, 0.3333, 0.3692], ["Si", 0.8333, 0.6667, 0.3692], ["Si", 0.8333, 0.1667, 0.3692], ["C", 0.1667, 0.6667, 0.3558], ["C", 0.3333, 0.0, 0.3558], ["C", 0.1667, 0.1667, 0.3558], ["C", 0.3333, 0.5, 0.3558], ["C", 0.5, 0.8333, 0.3558], ["C", 0.5, 0.3333, 0.3558], ["C", 0.6667, 0.6667, 0.3558], ["C", 0.8333, 0.0, 0.3558], ["C", 0.6667, 0.1667, 0.3558], ["C", 0.8333, 0.5, 0.3558], ["C", 0.0, 0.8333, 0.3558], ["C", 0.0, 0.3333, 0.3558], ["H", 0.1667, 0.6667, 0.333], ["H", 0.3333, 0.0, 0.333], ["H", 0.1667, 0.1667, 0.333], ["H", 0.3333, 0.5, 0.333], ["H", 0.5, 0.8333, 0.333], ["H", 0.5, 0.3333, 0.333], ["H", 0.6667, 0.6667, 0.333], ["H", 0.8333, 0.0, 0.333], ["H", 0.6667, 0.1667, 0.333], ["H", 0.8333, 0.5, 0.333], ["H", 0.0, 0.8333, 0.333], ["H", 0.0, 0.3333, 0.333], ["Si", 0.9953, 0.5017, 0.9995], ["Si", 0.1686, 0.8353, 0.9992], ["Si", 0.9957, 0.9982, 0.9999], ["Si", 0.1661, 0.3364, 0.0007], ["Si", 0.3314, 0.6675, 0.9996], ["Si", 0.3313, 0.1664, 0.0005], ["Si", 0.5006, 0.4995, 0.9997], ["Si", 0.6638, 0.8306, 0.999], ["Si", 0.5006, 0.9955, 0.0007], ["Si", 0.6609, 0.3275, 0.0007], ["Si", 0.8319, 0.6677, 0.0], ["Si", 0.8326, 0.1671, 0.0], ["C", 0.1639, 0.6667, 0.0128], ["C", 0.3343, 0.001, 0.0133], ["C", 0.1638, 0.1665, 0.0126], ["C", 0.3331, 0.5003, 0.0132], ["C", 0.4987, 0.8302, 0.0137], ["C", 0.4973, 0.3317, 0.0136], ["C", 0.666, 0.6663, 0.0132], ["C", 0.831, 0.9994, 0.013], ["C", 0.6663, 0.1651, 0.0137], ["C", 0.8283, 0.4985, 0.013], ["C", 0.9997, 0.834, 0.0129], ["C", 0.9989, 0.3354, 0.013], ["Si", 0.1662, 0.6667, 0.0532], ["Si", 0.3337, 0.0001, 0.0535], ["Si", 0.1661, 0.1665, 0.0535], ["Si", 0.3335, 0.5003, 0.0535], ["Si", 0.4998, 0.8325, 0.0536], ["Si", 0.4996, 0.333, 0.0537], ["Si", 0.6665, 0.6666, 0.0534], ["Si", 0.8325, 0.9995, 0.0534], ["Si", 0.6667, 0.1663, 0.0537], ["Si", 0.8322, 0.4997, 0.0535], ["Si", 0.9999, 0.8334, 0.0534], ["Si", 0.9999, 0.334, 0.0535], ["C", 0.1667, 0.5, 0.0669], ["C", 0.3333, 0.8333, 0.0669], ["C", 0.1667, 1.0, 0.0669], ["C", 0.3333, 0.3333, 0.0669], ["C", 0.5, 0.6667, 0.0669], ["C", 0.5, 0.1667, 0.0669], ["C", 0.6667, 0.5, 0.0669], ["C", 0.8333, 0.8333, 0.0669], ["C", 0.6667, 1.0, 0.0669], ["C", 0.8333, 0.3333, 0.0669], ["C", 0.0, 0.6667, 0.0669], ["C", 0.0, 0.1667, 0.0669], ["Si", 0.1667, 0.5, 0.1073], ["Si", 0.3333, 0.8333, 0.1073], ["Si", 0.1667, 1.0, 0.1073], ["Si", 0.3333, 0.3333, 0.1073], ["Si", 0.5, 0.6667, 0.1073], ["Si", 0.5, 0.1667, 0.1073], ["Si", 0.6667, 0.5, 0.1073], ["Si", 0.8333, 0.8333, 0.1073], ["Si", 0.6667, 1.0, 0.1073], ["Si", 0.8333, 0.3333, 0.1073], ["Si", 0.0, 0.6667, 0.1073], ["Si", 0.0, 0.1667, 0.1073], ["C", 0.1667, 0.6667, 0.1207], ["C", 0.3333, 0.0, 0.1207], ["C", 0.1667, 0.1667, 0.1207], ["C", 0.3333, 0.5, 0.1207], ["C", 0.5, 0.8333, 0.1207], ["C", 0.5, 0.3333, 0.1207], ["C", 0.6667, 0.6667, 0.1207], ["C", 0.8333, 0.0, 0.1207], ["C", 0.6667, 0.1667, 0.1207], ["C", 0.8333, 0.5, 0.1207], ["C", 0.0, 0.8333, 0.1207], ["C", 0.0, 0.3333, 0.1207], ["Si", 0.1667, 0.6667, 0.1609], ["Si", 0.3333, 0.0, 0.1609], ["Si", 0.1667, 0.1667, 0.1609], ["Si", 0.3333, 0.5, 0.1609], ["Si", 0.5, 0.8333, 0.1609], ["Si", 0.5, 0.3333, 0.1609], ["Si", 0.6667, 0.6667, 0.1609], ["Si", 0.8333, 0.0, 0.1609], ["Si", 0.6667, 0.1667, 0.1609], ["Si", 0.8333, 0.5, 0.1609], ["Si", 0.0, 0.8333, 0.1609], ["Si", 0.0, 0.3333, 0.1609], ["C", 1.0, 0.5, 0.1742], ["C", 0.1667, 0.8333, 0.1742], ["C", 0.0, 0.0, 0.1742], ["C", 0.1667, 0.3333, 0.1742], ["C", 0.3333, 0.6667, 0.1742], ["C", 0.3333, 0.1667, 0.1742], ["C", 0.5, 0.5, 0.1742], ["C", 0.6667, 0.8333, 0.1742], ["C", 0.5, 1.0, 0.1742], ["C", 0.6667, 0.3333, 0.1742], ["C", 0.8333, 0.6667, 0.1742], ["C", 0.8333, 0.1667, 0.1742], ["Si", 1.0, 0.5, 0.2145], ["Si", 0.1667, 0.8333, 0.2145], ["Si", 0.0, 0.0, 0.2145], ["Si", 0.1667, 0.3333, 0.2145], ["Si", 0.3333, 0.6667, 0.2145], ["Si", 0.3333, 0.1667, 0.2145], ["Si", 0.5, 0.5, 0.2145], ["Si", 0.6667, 0.8333, 0.2145], ["Si", 0.5, 1.0, 0.2145], ["Si", 0.6667, 0.3333, 0.2145], ["Si", 0.8333, 0.6667, 0.2145], ["Si", 0.8333, 0.1667, 0.2145], ["C", 0.1667, 0.6667, 0.228], ["C", 0.3333, 0.0, 0.228], ["C", 0.1667, 0.1667, 0.228], ["C", 0.3333, 0.5, 0.228], ["C", 0.5, 0.8333, 0.228], ["C", 0.5, 0.3333, 0.228], ["C", 0.6667, 0.6667, 0.228], ["C", 0.8333, 0.0, 0.228], ["C", 0.6667, 0.1667, 0.228], ["C", 0.8333, 0.5, 0.228], ["C", 0.0, 0.8333, 0.228], ["C", 0.0, 0.3333, 0.228], ["H", 0.1667, 0.6667, 0.2508], ["H", 0.3333, 0.0, 0.2508], ["H", 0.1667, 0.1667, 0.2508], ["H", 0.3333, 0.5, 0.2508], ["H", 0.5, 0.8333, 0.2508], ["H", 0.5, 0.3333, 0.2508], ["H", 0.6667, 0.6667, 0.2508], ["H", 0.8333, 0.0, 0.2508], ["H", 0.6667, 0.1667, 0.2508], ["H", 0.8333, 0.5, 0.2508], ["H", 0.0, 0.8333, 0.2508], ["H", 0.0, 0.3333, 0.2508], ["O", 0.1592, 0.5176, 0.91], ["O", 0.6661, 0.8266, 0.9645], ["O", 0.1322, 0.4905, 0.6827], ["O", 0.4498, 0.1461, 0.6752], ["In", 0.6372, 0.8781, 0.8737], ["O", 0.0456, 0.9601, 0.835], ["In", 0.7588, 0.0683, 0.6498], ["In", 0.9827, 0.2877, 0.7003], ["O", 0.8698, 0.4336, 0.8009], ["O", 0.9762, 0.3622, 0.8633], ["O", 0.509, 0.9874, 0.9663], ["O", 0.8516, 0.1943, 0.6165], ["O", 0.4794, 0.9051, 0.8532], ["O", 0.3119, 0.8445, 0.6905], ["In", 0.0861, 0.2322, 0.7635], ["O", 0.1158, 0.6919, 0.8487], ["In", 0.4873, 0.331, 0.6443], ["In", 0.643, 0.2724, 0.7015], ["O", 0.8086, 0.2794, 0.6737], ["O", 0.8393, 0.6447, 0.6185], ["O", 0.991, 0.1718, 0.915], ["O", 0.9586, 0.1284, 0.6721], ["O", 0.2497, 0.203, 0.7821], ["In", 0.1761, 0.3911, 0.8777], ["In", 0.5052, 0.8477, 0.7066], ["O", 0.9603, 0.6442, 0.6723], ["O", 0.1972, 0.2135, 0.8666], ["In", 0.9794, 0.7379, 0.823], ["In", 0.4466, 0.2599, 0.7637], ["In", 0.944, 0.4935, 0.7597], ["O", 0.0293, 0.726, 0.7805], ["O", 0.4702, 0.6361, 0.6911], ["O", 0.1605, 0.6228, 0.7434], ["In", 0.8379, 0.4567, 0.6453], ["O", 0.1641, 0.3244, 0.6175], ["O", 0.6457, 0.3106, 0.9654], ["In", 0.1354, 0.1572, 0.6471], ["O", 0.6597, 0.0155, 0.9074], ["O", 0.3518, 0.6708, 0.6203], ["In", 0.2397, 0.8323, 0.7615], ["In", 0.4899, 0.5533, 0.8308], ["O", 0.8424, 0.1721, 0.9649], ["O", 0.4949, 0.3449, 0.7237], ["O", 0.5497, 0.2103, 0.7941], ["O", 0.1784, 0.8481, 0.9648], ["O", 0.8323, 0.4746, 0.7226], ["O", 0.736, 0.0775, 0.7984], ["In", 0.0115, 0.5553, 0.8836], ["O", 0.5652, 0.8364, 0.7488], ["O", 0.1674, 0.3419, 0.9645], ["O", 0.6274, 0.4666, 0.9078], ["O", 0.5845, 0.8992, 0.6668], ["In", 0.0196, 0.8307, 0.939], ["O", 0.7808, 0.7668, 0.6702], ["In", 0.8643, 0.9784, 0.8114], ["O", 0.9132, 0.0154, 0.7617], ["In", 0.58, 0.7078, 0.6498], ["In", 0.5371, 0.0362, 0.8165], ["O", 0.8315, 0.0293, 0.853], ["O", 0.1343, 0.004, 0.911], ["O", 0.5115, 0.5152, 0.6205], ["In", 0.7756, 0.4867, 0.9399], ["O", 0.3266, 0.1663, 0.9647], ["O", 0.3268, 0.1591, 0.6194], ["O", 0.567, 0.659, 0.8705], ["In", 0.776, 0.6209, 0.6999], ["O", 0.3115, 0.3688, 0.9124], ["In", 0.3618, 0.5324, 0.9421], ["O", 0.0367, 0.2165, 0.8087], ["O", 0.8156, 0.8611, 0.9021], ["O", 0.6587, 0.3319, 0.6187], ["O", 0.5022, 0.4951, 0.9651], ["O", 0.281, 0.5148, 0.8411], ["O", 0.171, 0.2947, 0.7235], ["O", 0.841, 0.6727, 0.9646], ["O", 0.0829, 0.8359, 0.7253], ["O", 0.9263, 0.2823, 0.7464], ["In", 0.6101, 0.6911, 0.7722], ["O", 0.7385, 0.6889, 0.7385], ["In", 0.9368, 0.8314, 0.7555], ["In", 0.1899, 0.4977, 0.6413], ["O", 0.1642, 0.8329, 0.6199], ["In", 0.0001, 0.0258, 0.8795], ["In", 0.2153, 0.183, 0.8244], ["O", 0.8169, 0.7781, 0.7969], ["In", 0.3685, 0.4268, 0.7048], ["O", 0.015, 0.5005, 0.619], ["In", 0.3143, 0.7217, 0.8323], ["In", 0.9684, 0.8156, 0.6457], ["In", 0.9946, 0.3507, 0.9384], ["In", 0.6962, 0.201, 0.8872], ["O", 0.3131, 0.341, 0.6648], ["O", 0.6599, 0.4416, 0.6729], ["O", 0.6811, 0.2274, 0.8443], ["In", 0.3447, 0.9673, 0.6456], ["O", 0.5116, 0.0102, 0.6189], ["O", 0.3358, 0.8705, 0.8011], ["In", 0.2716, 0.0191, 0.7048], ["O", 0.3518, 0.0434, 0.7455], ["O", 0.4877, 0.1604, 0.9013], ["O", 0.842, 0.3721, 0.9118], ["In", 0.4389, 0.3143, 0.8871], ["In", 0.4713, 0.1193, 0.9436], ["In", 0.8873, 0.275, 0.8245], ["O", 0.6912, 0.8568, 0.6181], ["O", 0.5494, 0.4813, 0.7907], ["In", 0.7492, 0.6523, 0.8853], ["O", 0.463, 0.3468, 0.8431], ["O", 0.932, 0.664, 0.9082], ["In", 0.7923, 0.9916, 0.9379], ["O", 0.632, 0.0856, 0.7194], ["O", 0.3247, 0.6658, 0.9651], ["O", 0.9928, 0.9974, 0.9639], ["O", 0.7976, 0.5831, 0.8465], ["O", 0.5323, 0.7412, 0.8099], ["In", 0.7334, 0.0602, 0.7536], ["In", 0.6652, 0.3979, 0.819], ["In", 0.1112, 0.6605, 0.7015], ["O", 0.9728, 0.4951, 0.9646], ["O", 0.1562, 0.9859, 0.667], ["O", 0.0001, 0.993, 0.6185], ["In", 0.1672, 0.173, 0.9386]]}, "definitions": "The barrier for holes is the channel's valence edge less the insulator's, and that for electrons is the insulator's conduction edge less the channel's. By our own rule, the glass's valence edge passes over one filled level for every 20 anions, which in oxides usually puts it 0.2 to 0.7 eV under the highest, and with nitrogen can put it further. Its conduction edge passes over up to as many empty levels that are spread over fewer than ten atoms.", "notes_on_the_results": {"known_limit": "Against 12 measured cases on GaN and SiC, ten of this method's conduction edges were within about 0.8 eV, as often high as low. MgO's was about 3 eV too low, and that of an oxide of Al and Ti 1.5 eV too high. So a change in the barrier for electrons between insulators was no better than predicting none. "}, "run_times": ["r²SCAN and HSE06 on the channel's crystal (8 atoms): 8 s on 16 vCPUs (Intel Xeon).", "melt, quench and vibrations of the glass with PET-MAD, 6 runs (115 atoms): 1,498 to 3,510 s each on 4 vCPUs (AMD EPYC, Intel Xeon).", "r²SCAN relaxation of the glass in the DFT code, 6 runs (115 atoms): 99 to 531 s each on 16 vCPUs (AMD EPYC, Intel Xeon).", "levels of the glass in the DFT code, once with HSE06 and twice with dielectric-dependent PBE0, 6 runs (115 atoms): 359 to 813 s each on 16 vCPUs (AMD EPYC, Intel Xeon).", "melt and quench of the insulator on the channel with PET-MAD, 10 runs (290 atoms): 817 to 3,696 s each on 16 vCPUs (AMD EPYC, Intel Xeon).", "r²SCAN relaxation of the stack in the DFT code, 10 runs (386 atoms): 225 to 794 s each on 16 vCPUs (AMD EPYC, Intel Xeon)."]}